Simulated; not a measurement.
{"fragment": "CH3CHC(C)O", "formula": "C4H4O", "face": "Ru(10-15)", "about": "Part of a network of reactions for the thermal atomic layer deposition of Ru on itself. The slab was cut from the crystal at rev-vdW-DF2's lattice (a = 2.711, c = 4.276 Å), and is 7.2 Å thick, with its lowest 50% of atoms held. It has narrow (0001) terraces, between steps of both close-packed sorts. In rev-vdW-DF2's tests of this slab with Cl, CO and an adatom, a finer k-mesh than the energies' moved an energy of adsorption by up to 0.01 eV (0.6%), a wider cell (where the site was the same) by 0.01 eV (0.6%), and more held layers by 0.13 eV (7.0%), where the percentages are of those energies' mean size.", "method": "Plane-wave PAW DFT. rev-vdW-DF2 made the structures and vibrations, from starts that learned potentials proposed, and r²SCAN+rVV10, optB88-vdW and RPBE are single points on those structures. optB88-vdW is close kin to rev-vdW-DF2, so their agreement shows little, and RPBE has no dispersion, so it binds large fragments too weakly. A star marks what is adsorbed. Each fragment is alone in its cell on a clean face, where a film that grows is crowded and rough. Energies are electronic, with no zero-point energy unless they say so. The slab is Ru80, with its lowest 40 atoms held, in a cell of 1.35 nm² by 25 Å, with a dipole correction. Its k-mesh is 2×2 shifted for structures and 3×3 for energies, which are extrapolated from a Gaussian smearing of 0.2 eV. Each energy had a search for lower electronic states. rev-vdW-DF2's also tested for a magnet, and the other methods have spin only where it found one. Free molecules and solids were relaxed in rev-vdW-DF2 too, in cells and meshes of their own, and each method has one cutoff for them and the slab. Atoms count as bonded within 1.22 times the sum of their covalent radii plus 0.1 Å, and hollows of different stacking aren't told apart. Wavenumbers are with the slab held still, so by the reduced mass the stretch of a bond to one of its atoms is too low, by up to about half where that atom is much the lighter.", "search": "The learned potential PET-MAD relaxed 112 starts, which were made by docking it at random sites. It then tried 96 changes to the lowest. Another learned potential relaxed 144 more starts. DFT relaxed 2 of the proposed structures.", "known_errors": ["Against 9 binding energies of H, O and small molecules on Ru, Rh and Ir, derived from measurements, the mean absolute error was 0.33 eV (29% of the mean size) in rev-vdW-DF2, 0.49 (43%) in r²SCAN+rVV10, 0.33 (29%) in optB88-vdW and 0.29 (25%) in RPBE. In rev-vdW-DF2, all of them were too strong. RPBE's error is mostly that of NH₃ and two alkanes, which it binds too weakly or not at all. In rev-vdW-DF2, 7 differences between them of over 0.2 eV (0.61 on average) were 25% off, and 100% had the right sign. So rev-vdW-DF2 missed our pass mark (0.2 eV and 25%, with differences under 50% off and 85% right in sign). Trends between faces are barely tested. No measured case had a halogen, a precursor or a large ligand, or was on Mo or a compound.", "A random 75 early fragments were searched again, about three times as hard and from another seed. In rev-vdW-DF2 that found a state over 0.1 eV lower (3% of a mean formation energy) in 6 of them, by at most 0.8 eV. The larger ones among them had had about 50 to 65 starts on PET-MAD, where later ones have 112."], "first_starts_that_became_something_else_on_PET-MAD": {"CH3CH(C)CO*": 1, "CH3CHCCO*": 1}, "formation_energy_eV": {"reaction": "4 CH4(g) + H2O(g) → CH3CHC(C)O* + 7 H2(g)", "rev-vdW-DF2": 2.43, "r²SCAN+rVV10": 2.75, "optB88-vdW": 2.47, "RPBE": 4.13, "range": "1.70 eV, 58% of their mean size (0.32 eV without RPBE)", "signs": "agree"}, "in_rev-vdW-DF2": {"bonded": "C to 3 Ru; C to 2 Ru; O to 1 Ru; C to 1 Ru", "bonds_to_the_slab_Å": {"C1–Ru(s)": [2.03, 2.04, 2.05], "C2–Ru(s)": [2.43, 2.5], "O3–Ru(s)": [2.0], "C4–Ru(s)": [2.18]}, "own_bonds_Å": {"C1–C2": 1.47, "C2–O3": 1.34, "C2–C4": 1.44, "C4–H5": 1.1, "C4–C6": 1.51, "C6–H7": 1.1, "C6–H8": 1.1, "C6–H9": 1.1}, "bader_charge_e": -0.98, "bader_charges_e": {"C1": -0.51, "C2": 0.54, "O3": -1.0, "C4": -0.13, "H5": 0.04, "C6": 0.03, "H7": 0.02, "H8": 0.02, "H9": 0.01}, "work_function_eV": {"clean": 4.87, "with_it": 4.78}, "d_band_centre_of_the_bonded_atoms_when_clean_eV": -1.45, "largest_move_of_a_slab_atom_Å": 0.13, "wavenumbers_cm-1": "88 123 168 206 238 294 341 407 447 550 609 636 820 845 969 1007 1057 1138 1222 1343 1356 1424 1432 2915 2989 3013 3029", "poses_and_their_eV_above_it_on_the_structures_mesh": [["C to 3 Ru; C to 2 Ru; O to 1 Ru; C to 1 Ru", 0.0], ["C to 3 Ru; C to 2 Ru; O to 1 Ru; C to 1 Ru", 0.08]], "structure_Å": "C1 0.00 0.00 -0.05; C2 0.93 0.15 1.09; O3 1.59 -0.93 1.52; C4 1.18 1.44 1.69; H5 0.35 2.15 1.60; C6 2.00 1.52 2.95; H7 2.91 0.91 2.89; H8 1.42 1.14 3.81; H9 2.29 2.56 3.17; Ru(s) 0.16 1.43 -1.51; Ru(s) 0.48 -1.37 -1.49; Ru(s) -1.94 -0.21 -0.63; Ru(s) 2.43 1.66 -0.09; Ru(s) 2.75 -1.09 -0.10"}, "run_times": ["a search for a fragment's poses with the learned potential PET-MAD (89 atoms): 644 s on 16 vCPUs (AMD EPYC).", "relaxations with a learned potential, and not DFT (89 atoms): 29 s on one shared H100.", "rev-vdW-DF2 relaxation of a slab, 3 runs (80 to 89 atoms): 45 to 137 s each on 16 vCPUs (AMD EPYC).", "rev-vdW-DF2 single point on a slab, with a search for lower electronic states, 3 runs (80 to 89 atoms): 31 to 497 s each on 16 vCPUs (AMD EPYC).", "r²SCAN+rVV10 single point on a slab, with a search for lower electronic states, 2 runs (80 to 89 atoms): 170 to 778 s each on 16 vCPUs (AMD EPYC, Intel Xeon).", "optB88-vdW single point on a slab, with a search for lower electronic states, 2 runs (80 to 89 atoms): 45 to 201 s each on 16 vCPUs (AMD EPYC, Intel Xeon).", "RPBE single point on a slab, with a search for lower electronic states, 2 runs (80 to 89 atoms): 39 to 59 s each on 16 vCPUs (AMD EPYC).", "rev-vdW-DF2 force constants of an adsorbate by finite differences in the DFT code, 2 runs (89 atoms): 855 to 995 s each on 16 vCPUs (AMD EPYC, Intel Xeon)."]}